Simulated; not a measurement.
{"formula": "BaAg2MgF6", "space_group": "P2_1/c", "property": "band gap", "method": {"name": "HSE06, without phonons or spin–orbit coupling, but for the values that name the coupling", "program": "dft"}, "notes": ["HSE06's band edges were sought on its k-mesh, at points where the ground state's bands lie at or near their edges, and where its own levels pointed to a narrower gap. So a place that symmetry doesn't fix is usually taken from those bands, and is only rough.", "Coordinates of k are in the reciprocal axes of the conventional cell."], "values": {"band_gap_eV": 4.16, "gap_type": "indirect", "valence_top_at": "near k = (0.39, 0, −0.17)", "conduction_bottom_at": "Γ", "least_direct_gap_eV": 4.27, "least_direct_gap_at": "Γ", "band_gap_with_spin_orbit_eV": 4.09}, "structure": {"cell": {"a": 5.823, "b": 6.224, "c": 10.258, "beta": 125.16}, "sites": [["Ag", "4e", 0.2503, 0.045, 0.7374], ["Ba", "2a", 0, 0, 0], ["Mg", "2d", 0.5, 0, 0.5], ["F", "4e", 0.1666, 0.1056, 0.2892], ["F", "4e", 0.2499, 0.6509, 0.0376], ["F", "4e", 0.4542, 0.2371, 0.1005]], "relaxed_in": "r²SCAN", "starting_structure": "a calculated one from the Alexandria database"}, "ground_state": {"method": "r²SCAN", "program": "dft", "energy_above_hull_meV_per_atom": 77, "band_gap_eV": 2.72, "magnetic_order": "none"}, "notes_on_the_results": {"notes": ["The gap with spin–orbit coupling is HSE06's, less the 0.07 eV that the coupling takes from the gap in r²SCAN on this structure."], "on_the_method": {"known_error": "In our tests on ten ionic halides to which it gave 4 to 6 eV, HSE06 was 1.1 to 2.6 eV narrower than the measured band gap."}}, "run_times": {"this_property": ["HSE06 single point with band energies (20 atoms, 36 k-points, bands at 7 k-points): 37 s on 16 vCPUs (AMD EPYC).", "r²SCAN+SOC single point with band energies (20 atoms, 36 k-points, with a search for the band edges over many further k-points): 30 s on 16 vCPUs (AMD EPYC).", "Together these used 18 vCPU-minutes.", "Of these, the runs added for a study of the band edges with spin–orbit coupling (methods run: r²SCAN+SOC) used 8.0 vCPU-minutes.", "A calculation may also rest on runs that weren't added for it."]}}